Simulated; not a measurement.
{"formula": "CaMgCoF6", "space_group": "P-31c", "property": "magnetic ground state among collinear orders", "method": {"name": "r²SCAN+U (U = 2.3 eV on Co)", "program": "dft", "known_error": "On oxides and halides with a U in our tests, it told rightly whether a magnet has a net moment or is an antiferromagnet in 158 of 184, missed measured ordered moments by 0.3 μB on average, and gave an order to 10 of 11 that really have none. Its competing phases and elements may have used one too. Put on one zero, their energies agreed within 0.13 meV per atom in nine of ten, but about one magnetic run in fifty ended in another state."}, "notes": ["The moments are spins alone, and a site's is that within a sphere whose radius is about 0.4 of its atom's shortest bond.", "This is the lowest state found from seven collinear starts.", "In our tests on five chlorides and bromides, the gap in r²SCAN with a U was up to 1.5 eV too narrow. We have tested no fluoride, whose gap may be several eV too narrow."], "caution": "Some of these results are doubtful; see the notes after them.", "structure": {"cell": {"a": 5.242, "c": 9.667}, "sites": [["Ca", "2b", 0, 0, 0], ["Mg", "2c", "1/3", "2/3", 0.25], ["Co", "2d", "2/3", "1/3", 0.25], ["F", "12i", 0.0085, 0.3553, 0.1389]], "relaxed_in": "r²SCAN+U (U = 2.3 eV on Co)", "starting_structure": "a calculated one from the Alexandria database"}, "values": {"magnetic_order": "ferromagnetic", "kind_of_order_is_decided_in_this_method": false, "net_moment_μB_per_formula_unit": 3.0, "magnetisation_T": 0.3, "site_moments_μB": {"Co": 2.65}}, "ground_state": {"method": "r²SCAN+U", "program": "dft", "energy_above_hull_meV_per_atom": 26}, "notes_on_the_results": {"notes": ["The lowest orders that were compared lie within 1 meV per magnetic atom of each other, so in this method the crystal would order only below about 10 K, if at all, unless other pairs of spins couple more strongly.", "The magnetic order is undecided, since the lowest states are too close to rank with confidence. One of them has opposed spins and no net moment, and the values are for another.", "The electrons with a U may settle in several states, and this is the lowest that a search found in this cell."]}}